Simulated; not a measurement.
{"formula": "BaLaSe2F", "space_group": "P4/nmm", "property": "large polarons", "method": {"name": "r²SCAN+rVV10, by Fröhlich's model and Feynman's solution of it, from the band masses, the Born charges and the vibrations at Γ, with the response to a field in r²SCAN", "program": "dft", "known_error": "In our tests on six simple semiconductors and halides, the electrons' coupling lay within 20% of the value that follows from measurements in five (listed by Devreese, arXiv:cond-mat/0004497) and was half of it in CuCl (whose measured phonon we took from memory), and holes, edges of d or f bands and compounds of Pb, Bi or Po weren't tested."}, "notes": ["Spin–orbit coupling is left out. Where an edge is made of the levels of Se, other than s levels, it can change that carrier's mass severalfold, and the other values change with the mass.", "Masses are in electron masses, at the polar phonons' energy from each band edge, and α is the Fröhlich coupling. The model leaves out short-range forces, which can trap a carrier whatever its α."], "caution": "Some of these results are doubtful; see the notes after them.", "structure": {"origin_choice": 2, "cell": {"a": 4.346, "c": 14.874}, "sites": [["Ba", "2c", 0.25, 0.25, 0.1003], ["La", "2c", 0.25, 0.25, 0.6222], ["Se", "2c", 0.25, 0.25, 0.406], ["Se", "2c", 0.25, 0.25, 0.8049], ["F", "2a", 0.75, 0.25, 0]], "relaxed_in": "r²SCAN+rVV10", "starting_structure": "a calculated one from the Alexandria database"}, "values": {"electron_frohlich_coupling": null, "electron_polaron_binding_meV": null, "electron_polaron_mass_m_e": null, "hole_frohlich_coupling": null, "hole_polaron_binding_meV": null, "hole_polaron_mass_m_e": null, "mean_longitudinal_polar_phonon_meV": null}, "ground_state": {"method": "r²SCAN+rVV10", "program": "dft", "energy_above_hull_meV_per_atom": 115, "magnetic_order": "none"}, "notes_on_the_results": {"notes": ["A polar vibration is so soft that the coupling depends on small errors in the forces. The lowest polar one lies at 5 cm⁻¹, and its kinetic energy is 38% La, 32% Se and 27% Ba. Adding (2.5 meV)² to the square of each vibration's energy changes the coupling by more than our limit of 8%.", "ε∞ is 5.01 and ε₀ is too large to be sure of, and 1/ε∞ − 1/ε₀, as a mean over directions, is 0.183. The longitudinal polar modes that screen most lie between 2 and 39 meV. One mean stands for them only roughly. Of all this, only ε∞ counts as a value.", "Electrons, at Γ: the conductivity mass is 0.48, and α uses ⟨√m⟩² = 0.66. Summed over the polar modes, α is 6.18, and with a mean phonon of 11 meV the length √(ħ/2mω) is 22.6 Å. The polaron is bound by 78.5 meV, and its mass is 40. With the band's anisotropy, the coupling is taken to add to the polaron's mass as α = 9.48 would in a round band. By direction and band, the masses run from about 0.30 to 16 or more, so one mass stands for them only roughly. The polaron's binding and mass are unsure, since so strongly coupled a carrier may well trap itself and hop, which a large polaron's model doesn't describe. None of these numbers for the electrons counts as a value, since they rest on that soft vibration, and since in r²SCAN+rVV10 another valley at Z, or a flat stretch of the band, lies within 0.05 eV of their edge, and the model leaves that out.", "Holes, at Γ: the conductivity mass is 1.9, and α uses ⟨√m⟩² = 2.3, over 4 bands. Summed over the polar modes, α is 11.74, and with a mean phonon of 11 meV the length √(ħ/2mω) is 12.3 Å. The polaron is bound by 193 meV, and its mass is 3700. With the band's anisotropy, the coupling is taken to add to the polaron's mass as α = 18.37 would in a round band. The bands' mixing, which is left out, would make the polaron heavier. By direction and band, the masses run from about 0.47 to 44 or more, so one mass stands for them only roughly. The polaron's binding and mass are unsure, since so strongly coupled a carrier may well trap itself and hop, which a large polaron's model doesn't describe. None of these numbers for the holes counts as a value, since they rest on that soft vibration.", "The lowest vibration at Γ, at 5 cm⁻¹, is too near zero to tell whether the crystal would distort.", "With so narrow a calculated gap, ε∞ and a light band's mass can be far off, and the polarons' values with them.", "The remaining notes are on the crystal's structure and ground state.", "At its size, the gap in r²SCAN+rVV10 is typically 20 to 40% too narrow, by our tests, and can be under half the real one."]}, "run_times": {"this_property": ["r²SCAN+rVV10 finite-difference Γ-point phonons with their ground state, 2 runs (10 atoms): 1.8 min (144 k-points) and 6.6 min (588 k-points) on 16 vCPUs (Intel Xeon).", "r²SCAN DFPT permittivity and Born charges with their ground state (10 atoms, 144 k-points, 400-point k-mesh for the density and further k-points of its own for the field's response): 70 s on 16 vCPUs (Intel Xeon).", "r²SCAN+rVV10 single point with band energies (10 atoms, 100 k-points, bands at 49 k-points): 9 s on 16 vCPUs (Intel Xeon).", "r²SCAN+rVV10 single point with band energies, 2 runs (10 atoms, 100 k-points, bands at 3 k-points): 14 to 16 s each on 4 vCPUs (Intel Xeon).", "Together these used 2.6 vCPU-hours."]}}